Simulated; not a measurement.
{"formula": "KBS4O14", "space_group": "Cc", "property": "Bader charges", "method": {"name": "r²SCAN, with Bader's analysis of the density", "program": "our DFT code", "known_error": "In our tests on over 100 crystals, our DFT code's and VASP's mean charges of an element differed by 0.01 e in the median, and by about 0.3 e at most, in perchlorates, where our DFT code's match a calculation with all the electrons."}, "notes": ["Sites are numbered by element in the order of the structure's list, and are given only where an element's atoms differ by 0.05 e or more.", "A Bader charge is not an oxidation state: in a salt it's usually smaller, and in an alloy it also counts how the atoms share the space.", "Our own script averages the atoms' charges, and gives any maximum of the density on a bond between two like atoms of a non-metal or metalloid to those atoms.", "The remaining notes are on the crystal's structure and ground state.", "The gap in r²SCAN is typically 20 to 30% too narrow, by our tests."], "values": {"mean_charges_e": {"K": 0.93, "B": 2.45, "S": 3.96, "O": -1.37}, "charges_of_unlike_sites_e": {"O1": -1.36, "O2": -1.36, "O3": -1.35, "O4": -1.35, "O5": -1.46, "O6": -1.35, "O7": -1.36, "O8": -1.46, "O9": -1.36, "O10": -1.45, "O11": -1.37, "O12": -1.28, "O13": -1.46, "O14": -1.26, "O15": -1.46, "O16": -1.27, "O17": -1.37, "O18": -1.27, "O19": -1.46, "O20": -1.47, "O21": -1.45, "O22": -1.36, "O23": -1.36, "O24": -1.34, "O25": -1.36, "O26": -1.36, "O27": -1.33, "O28": -1.36}, "mean_basin_volumes_Å3": {"K": 20.4, "B": 1.2, "S": 3.9, "O": 17.1}}, "structure": {"cell": {"a": 11.512, "b": 14.755, "c": 13.786, "beta": 94.48}, "sites": [["K", "4a", 0.0008, 0.0144, 0.0005], ["K", "4a", 0.0871, 0.4684, 0.577], ["B", "4a", 0.2594, 0.237, 0.8075], ["B", "4a", 0.3086, 0.2175, 0.295], ["S", "4a", 0.1491, 0.0799, 0.7625], ["S", "4a", 0.1815, 0.2168, 0.4501], ["S", "4a", 0.227, 0.4086, 0.8488], ["S", "4a", 0.2828, 0.1575, 0.1159], ["S", "4a", 0.3185, 0.3443, 0.1559], ["S", "4a", 0.3717, 0.3566, 0.7017], ["S", "4a", 0.3901, 0.0894, 0.8233], ["S", "4a", 0.4309, 0.2027, 0.4608], ["O", "4a", 0.053, 0.0411, 0.8059], ["O", "4a", 0.122, 0.133, 0.435], ["O", "4a", 0.133, 0.2876, 0.5032], ["O", "4a", 0.134, 0.4266, 0.7777], ["O", "4a", 0.1558, 0.1811, 0.7893], ["O", "4a", 0.1643, 0.0659, 0.6625], ["O", "4a", 0.1971, 0.1097, 0.0572], ["O", "4a", 0.2201, 0.2561, 0.3545], ["O", "4a", 0.2273, 0.4048, 0.1755], ["O", "4a", 0.2317, 0.3078, 0.8772], ["O", "4a", 0.2444, 0.4619, 0.9345], ["O", "4a", 0.2536, 0.2634, 0.0913], ["O", "4a", 0.2546, 0.1537, 0.2231], ["O", "4a", 0.2627, 0.0401, 0.8274], ["O", "4a", 0.2868, 0.2779, 0.7138], ["O", "4a", 0.3072, 0.1901, 0.5088], ["O", "4a", 0.3296, 0.4081, 0.6188], ["O", "4a", 0.3504, 0.4177, 0.799], ["O", "4a", 0.3582, 0.1863, 0.8542], ["O", "4a", 0.3657, 0.2927, 0.2471], ["O", "4a", 0.398, 0.1693, 0.3561], ["O", "4a", 0.4034, 0.1423, 0.1068], ["O", "4a", 0.4146, 0.3747, 0.1063], ["O", "4a", 0.4223, 0.0868, 0.7261], ["O", "4a", 0.4586, 0.2967, 0.4623], ["O", "4a", 0.4594, 0.0486, 0.9006], ["O", "4a", 0.4901, 0.3304, 0.7138], ["O", "4a", 0.5067, 0.1388, 0.5089]], "relaxed_in": "r²SCAN", "starting_structure": "a calculated one from the Materials Project"}, "ground_state": {"method": "r²SCAN", "program": "our DFT code", "energy_above_hull_meV_per_atom": 0, "magnetic_order": "none"}, "notes_on_the_results": {"notes": ["The basins leave out 5% of the cell, where the density is under 0.001 electrons per bohr³."]}, "run_times": {"this_property": ["Our DFT code, r²SCAN single point with Bader charges (80 atoms, 45 k-points): 2.2 min on 16 vCPUs (Intel Xeon)."]}}